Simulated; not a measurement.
{"step": "Si2Cl6* → SiCl2SiCl3* + Cl*", "covered_by": "Cl*, 10 in the cell, or 7.4 a nm²", "face": "Mo₃Si(110)", "about": "Part of a network of reactions for the thermal atomic layer deposition of Mo3Si on itself. The slab was cut from the crystal at rev-vdW-DF2's lattice (a = 4.891 Å), and is 6.7 Å thick, with its lowest 44% of atoms held and Si outermost. In rev-vdW-DF2 it had the lowest surface energy of 15 endings of 5 low-index faces that aren't polar, each in its smallest cell, at chemical potentials midway between those of the film's equilibria with its two neighbouring solids. In rev-vdW-DF2's tests of this slab with Cl, CO and an adatom, a finer k-mesh than the energies' moved an energy of adsorption by up to 0.008 eV (0.5%), a wider cell (where the site was the same) by 0.005 eV (0.3%), and more held layers by 0.05 eV (3.1%), where the percentages are of those energies' mean size.", "method": "Plane-wave PAW DFT in our DFT code. rev-vdW-DF2 made the structures and vibrations, from starts that learned potentials proposed, and r²SCAN+rVV10, optB88-vdW and RPBE are single points on those structures. optB88-vdW is close kin to rev-vdW-DF2, so their agreement shows little. RPBE has no dispersion, so it binds large fragments too weakly, to the slab and to each other. A star marks what is adsorbed. Energies are electronic, with no zero-point energy unless they say so. PET-MAD ran with D3 dispersion. The slab is Mo48Si24, with its lowest 32 atoms held, in a cell of 1.35 nm² by 27.5 Å, with a dipole correction. Its k-mesh is 2×2 shifted for structures and 3×3 shifted for energies, which are extrapolated from a Gaussian smearing of 0.2 eV. Each energy had a search for lower electronic states. rev-vdW-DF2's also tested for a magnet, and the other methods have spin only where it found one. In a bond or a structure the slab's atoms are marked (s) and the layer's (l), and z is from the slab's highest atom under the layer alone. Atoms count as bonded within 1.22 times the sum of their covalent radii plus 0.1 Å, and hollows of different stacking aren't told apart. Wavenumbers are with the slab held still, so by the reduced mass the stretch of a bond to one of its atoms is too low, by up to about half where that atom is much the lighter. The layer is held still too, so the stretch of a heavy atom's bond to one of its light atoms can be several times too low. The layer's copies are spectators, and whatever the equation names is added to them. Every structure has that same count, which stay whole on the slab but are arranged anew, and its energy is taken against the layer alone, as its own search arranged it, which needn't be the lowest way. What is added can squeeze the spectators into the rest of a small cell, which can cost more than on a wide face at this coverage. Only a metal atom that is added, bare or in a complex, may bond to spectators, and not if one of its ligands is their like. Any other bond to one counts as another species, and so as another step. Whether such a layer would form, or last at a process's temperature, isn't tested here. Each reactant and product is at its lowest found, in a cell of its own with the whole layer. But Si2Cl6* was sought by landing the free molecule, so a lower form may lie behind a barrier. A path may pass through such a form, and the values still count from the given one.", "the_layer_alone_in_rev-vdW-DF2": {"copies_by_their_bonds": {"Cl to 1 Mo and 1 Si": 6, "Cl to 1 Mo": 2, "Cl to 1 Si": 2}}, "search": "The learned potential PET-MAD began 36 scans and 80 guesses with the bonds half made, tried tops in 272 further arrangements of the spectators, and refined the lowest. DFT tried 2 of its lowest paths, and a lower one may exist. Moves between sites, of the spectators too, are taken to be faster than the step.", "known_errors": ["Against 15 barriers of small molecules on Ru, Rh, Ir and NiAl, derived from measurements (three are those of functionals that match molecular beams, one of them RPBE), the mean absolute error was 0.41 eV (46% of the mean size) in rev-vdW-DF2, 0.50 (55%) in r²SCAN+rVV10, 0.35 (39%) in optB88-vdW and 0.16 (18%) in RPBE. On average rev-vdW-DF2 put the 7 from the gas 0.56 eV (77%) too low, the 5 splittings on the surface 0.29 eV (31%) too low and the 3 recombinations 0.28 eV (22%) too high. In rev-vdW-DF2, 29 differences between them of over 0.2 eV (0.87 on average) were 58% off, and 86% had the right sign. So rev-vdW-DF2 missed our pass mark (0.2 eV and 25%, with differences under 50% off and 85% right in sign). RPBE met it. Trends between faces are barely tested. No measured case had a halogen, a precursor or a large ligand, or was on Mo or a silicide.", "That check is of clean faces. Among spectators only two values were checked, water's binding among O on Ru and CO's barrier to burning among O on Rh (with 0.44 of a layer, against the measured 0.5), and the mean absolute error was 0.18 eV (20% of the mean size) in rev-vdW-DF2, 0.33 (37%) in r²SCAN+rVV10, 0.18 (21%) in optB88-vdW and 0.27 (30%) in RPBE. These are too few for a pass.", "A lower arrangement may exist. A fragment that is no step's reactant has seldom had such a start.", "Of 161 random states and tops on covered faces, a search twice as long from another seed found one lower by over 0.1 eV for 29 (18%), by 1.12 eV at most, and only a higher one for 25. It found one for 1 of the 2 that had none.", "In 14 random cases with no spin in the narrower cells, VASP's r²SCAN+rVV10 gave the saddles' heights over their two ends within 0.008 eV of this program's on average (1.0% of their mean size), and 0.04 eV at worst."], "outcome": "The top is a saddle that was converged on DFT's forces, with a negative curvature along its mode. DFT relaxations from its two sides gave the structures before and after it. Those could stop at 0.05 eV/Å, so either may be a shelf and no true minimum.", "top_above_the_reactants_eV": {"covered": {"r²SCAN+rVV10": 2.36, "optB88-vdW": 2.24, "RPBE": 3.68}, "clean": {"rev-vdW-DF2": 0.02, "r²SCAN+rVV10": 0.07, "optB88-vdW": 0.05, "RPBE": 0.13}}, "top_above_the_free_molecule_eV": {"covered": {"r²SCAN+rVV10": 1.86, "optB88-vdW": 1.59, "RPBE": 4.01, "signs": "agree"}, "clean": {"rev-vdW-DF2": -0.63, "r²SCAN+rVV10": -0.64, "optB88-vdW": -0.69, "RPBE": 1.06}}, "rise_of_the_top_from_the_clean_face_eV": {"r²SCAN+rVV10": 2.5, "optB88-vdW": 2.27, "RPBE": 2.95, "signs": "agree"}, "rates": {"about": "By transition-state theory, at kT/h over the highest in free energy of the top and the two sides, with no tunnelling, diffusion or count of equivalent paths. Where two fragments meet, a constant is per site, and is to be multiplied by both coverages. The adsorbate's atoms vibrate harmonically on a rigid slab, with imaginary modes and those under 50 cm⁻¹ raised to that, which understates the entropy of what is loosely bound. They leave out the layer's own vibrations and the entropy of its arrangements. The products apart have no energy here, so no rise to them is counted.", "°C": [200, 300, 400], "forward": {"rev-vdW-DF2_zero_point_change_to_the_top_eV": -0.02, "rev-vdW-DF2_prefactor_over_the_top_at_300_°C_per_s": "3.3e+11", "log10_rate_constant_per_s": {"rev-vdW-DF2": [-11.2, -7.2, -4.4], "r²SCAN+rVV10": [-13.4, -9.1, -6.0], "optB88-vdW": [-12.1, -8.0, -5.1], "RPBE": [-27.5, -20.7, -15.9], "range": [16.3, 13.5, 11.5], "range_without_RPBE": [2.2, 1.9, 1.6]}}, "from_the_gas": {"about": "Of an ideal gas that is trapped at every collision, and then either leaves or takes this step, on 15 sites a nm². It assumes a free way to where the path begins, which may be a ready hole in the layer, so the real chance may be orders of magnitude lower.", "collisions_per_site_and_s_at_10_Pa": [4900.0, 4500.0, 4100.0], "log10_chance_per_collision_if_the_way_in_is_free": {"rev-vdW-DF2": [-23.9, -20.6, -18.2], "r²SCAN+rVV10": [-25.7, -22.1, -19.5], "optB88-vdW": [-22.8, -19.7, -17.4], "RPBE": [-48.6, -40.9, -35.5], "range": [25.8, 21.2, 18.1], "range_without_RPBE": [2.9, 2.4, 2.1]}}}, "in_rev-vdW-DF2": {"apart": {"Si2Cl6*": "it lies clear of the slab"}, "along_the_path": {"before": {"eV_against_the_top_on_the_structures_mesh": -1.54, "parting_Si5–Cl7_Å": 2.05, "bonded": "it lies clear of the slab"}, "top": {"eV_against_the_top_on_the_structures_mesh": 0.0, "parting_Si5–Cl7_Å": 2.31, "bonded": "Si to 1 Si; Cl to 1 Mo"}, "after": {"eV_against_the_top_on_the_structures_mesh": -0.31, "parting_Si5–Cl7_Å": 3.43, "bonded": "Si to 1 Si; Cl to 1 Mo"}}, "at_the_top": {"bonds_to_the_slab_Å": {"Si5–Si(s)": [2.92], "Cl7–Mo(s)": [2.53]}, "own_bonds_Å": {"Cl1–Si2": 2.05, "Si2–Cl3": 2.04, "Si2–Cl4": 2.04, "Si2–Si5": 2.38, "Si5–Cl6": 2.1, "Si5–Cl7": 2.31, "Si5–Cl8": 2.1}, "bader_charge_e": -0.26, "bader_charges_e": {"Cl1": -0.7, "Si2": 2.17, "Cl3": -0.72, "Cl4": -0.71, "Si5": 1.7, "Cl6": -0.69, "Cl7": -0.6, "Cl8": -0.7}, "work_function_eV": {"the_layer_alone": 5.65, "with_it": 5.72}, "wavenumbers_cm-1": "86i 32 43 49 59 66 76 83 108 128 137 149 177 184 189 212 236 245 357 434 470 535 566 575", "to_the_nearest_spectators_Å": ["Cl7–Cl(l) 3.05", "Cl7–Cl(l) 3.19", "Cl3–Cl(l) 3.27"], "structure_Å": "Cl1 0.00 0.00 6.07; Si2 -0.52 0.91 4.31; Cl3 -2.31 0.12 3.75; Cl4 -0.69 2.92 4.63; Si5 1.22 0.43 2.76; Cl6 2.83 0.55 4.11; Cl7 1.93 2.43 1.85; Cl8 1.12 -1.66 2.60; Si(s) 0.40 0.41 -0.05; Mo(s) 1.98 2.63 -0.67; Cl(l) 0.37 5.05 2.02; Cl(l) 5.12 2.58 1.95; Cl(l) -4.68 -0.46 1.57"}}, "notes": ["Si2Cl6* is bound differently on the clean face (Cl to 1 Mo (×3)), so the two faces' values are of unlike states.", "On the clean face, the reactants are still whole on both sides of the saddle, so it only changes how they're bound.", "In RPBE the reactant lies above the free molecule at this structure, so barriers and rates from that state mean little there."], "run_times": ["a search for a fragment's layers with the learned potential PET-MAD (92 atoms): 3,029 s on 16 vCPUs (AMD EPYC).", "anneals by molecular dynamics, and relaxations with a learned potential, and not DFT (82 atoms): 42 s on one shared H100.", "relaxations with a learned potential, and not DFT (82 atoms): 2 s on one shared H100.", "rev-vdW-DF2 relaxation of a slab in our DFT code, 5 runs (82 atoms): 70 to 395 s each on 16 vCPUs (AMD EPYC, Intel Xeon).", "rev-vdW-DF2 single point on a slab in our DFT code, with a search for lower electronic states, 4 runs (82 to 90 atoms): 28 to 513 s each on 16 vCPUs (AMD EPYC).", "a search for a fragment's poses with the learned potential PET-MAD (80 atoms): 651 s on 16 vCPUs (AMD EPYC).", "a search for a step's saddles with the learned potential PET-MAD, 2 runs (80 to 90 atoms): 969 to 4,521 s each on 16 vCPUs (AMD EPYC).", "a search for a fragment's poses among spectators with the learned potential PET-MAD (90 atoms): 386 s on 16 vCPUs (AMD EPYC).", "rev-vdW-DF2 search for a saddle and its ends in our DFT code, with the learned potential PET-MAD choosing the steps (90 atoms): 2,382 s on 16 vCPUs (Intel Xeon).", "r²SCAN+rVV10 single point on a slab in our DFT code, with a search for lower electronic states, 2 runs (82 to 90 atoms): 188 to 302 s each on 16 vCPUs (AMD EPYC, Intel Xeon).", "optB88-vdW single point on a slab in our DFT code, with a search for lower electronic states, 2 runs (82 to 90 atoms): 136 to 150 s each on 16 vCPUs (Intel Xeon).", "RPBE single point on a slab in our DFT code, with a search for lower electronic states, 2 runs (82 to 90 atoms): 42 to 58 s each on 16 vCPUs (AMD EPYC, Intel Xeon).", "rev-vdW-DF2 force constants of an adsorbate by finite differences in our DFT code, 2 runs (90 atoms): 424 to 505 s each on 16 vCPUs (AMD EPYC)."]}